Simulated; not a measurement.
{"formula": "ZnCO3", "space_group": "R-3c", "property": "relaxed structure and ground state", "method": {"name": "MS2", "program": "VASP 6.6.1", "in_general": "The crystal is relaxed with density functional theory in VASP, a plane-wave PAW code, using MS2, a meta-GGA functional, with spin. DFT starts from a learned potential's guess (PET-MAD or PET-OMat) where that lies near the starting structure, and from the starting structure too where the guess goes far. A few collinear magnetic orders are tried wherever a moment survives, and the relaxation keeps the starting symmetry unless such an order lowers it. All this is at 0 K, for perfectly ordered crystals, without zero-point energy, spin–orbit coupling, a Hubbard U or long-range dispersion forces. VASP gives the energies, forces and stresses, and our own optimiser moves the atoms and the cell, with the stress corrected for the finite cutoff. In our tests, runs on one structure settled in states up to 0.17 eV per atom apart, and volumes were up to 8% too small."}, "values": {"volume_Å3_per_atom": 9.3, "density_g_per_cm3": 4.48, "formation_energy_eV_per_atom": -1.398, "band_gap_eV": 4.11, "least_direct_gap_eV": 4.96, "magnetic_order": "none"}, "structure": {"cell": {"a": 4.643, "c": 14.938}, "sites": [["Zn", "6b", 0, 0, 0], ["C", "6a", 0, 0, 0.25], ["O", "18e", 0.2769, 0, 0.25]], "relaxed_in": "MS2", "starting_structure": "a measured one from the Crystallography Open Database", "before_relaxation": {"space_group": "R-3c", "cell": {"a": 4.653, "c": 15.025}, "sites": [["Zn", "6b", 0, 0, 0], ["C", "6a", 0, 0, 0.25], ["O", "18e", 0.2764, 0, 0.25]]}}, "measured": ["Measured at an unlisted temperature: a = 4.653 Å and c = 15.025 Å (American Mineralogist 46, 1283, 1961; COD 9000099). The relaxed volume is 1.0% smaller. In the measured cell, the relaxed fractional coordinates put every atom within 0.01 Å of its measured place."], "notes_on_the_results": {"notes": ["Relaxed ZnCO₃: space group R-3c, 10 atoms in the primitive cell, 9.30 Å³ per atom, 4.48 g/cm³", "Neighbours: Zn has 6 O at 2.10 Å [ZnO₆ octahedron]. C has 3 O at 1.29 Å. O has 1 C at 1.29 Å and 2 Zn at 2.10 Å. The shortest Zn–Zn distance is 3.66 Å.", "Formation energy: −1.398 eV per atom, from hcp Zn (space group P6_3/mmc), graphite (space group P6_3/mmc) and O₂ molecules.", "Magnetism: no moments survive from a start with parallel spins.", "Band gap (MS2): 4.11 eV, indirect, from the zone-boundary point k = (0, 0.5, 1) to a point near k = (0, 0, 0.93). The least direct gap is 4.96 eV, at a point near k = (0, 0, 0.51). Here k is in the reciprocal axes of the conventional cell."]}, "run_times": {"this_calculation": ["VASP, MS2 single point, 2 runs (10 atoms): 2.0 min (245 k-points) and 2.9 min (4×4×4 k-mesh, spin-polarised, light settings) on 4 vCPUs.", "The learned potential PET-OMat, finite-difference Hessian to precondition DFT's relaxation (10 atoms): 13 s on 4 vCPUs (AMD EPYC).", "VASP, MS2 relaxation (10 atoms, 4×4×4 k-mesh, 3 steps): 4.2 min on 4 vCPUs (AMD EPYC).", "VASP, MS2 single point with band energies (10 atoms, 100 k-points, bands at 154 k-points): 8.6 min on 4 vCPUs (Intel Xeon).", "Together these used 72 vCPU-minutes."]}}